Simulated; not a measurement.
{"formula": "La2P4O13", "space_group": "C2/c", "property": "electric field gradients and quadrupole couplings", "method": {"name": "r²SCAN", "program": "dft", "known_error": "In our tests on 74 crystals, 83 quadrupole couplings of various elements lay typically 10% from the measured ones, and within 25% four times in five, though small ones can be far off."}, "notes": ["The gradients are for atoms at rest. Vzz is the tensor's principal value of largest size. A coupling is the size of eQVzz/h, for the isotope's tabulated quadrupole moment Q (Stone, IAEA, INDC(NDS)-0833, 2021). A site's number counts its element's sites in the structure's order.", "The remaining notes are on the crystal's structure and ground state.", "The gap in r²SCAN is typically 20 to 30% too narrow, by our tests."], "caution": "The crystal's structure or ground state is in some doubt; see the notes after the results.", "values": {"sites": {"La": {"Vzz_1e21_V_per_m2": -6.75, "asymmetry": 0.56, "Vzz_axis": "at 40° to its shortest bond (to O)", "isotope": "139La", "quadrupole_coupling_size_MHz": 33.6, "highest_NQR_line_MHz": 6.97}, "P1": {"Vzz_1e21_V_per_m2": -6.33, "asymmetry": 0.7}, "P2": {"Vzz_1e21_V_per_m2": 6.34, "asymmetry": 0.46}, "O1": {"Vzz_1e21_V_per_m2": 14.0, "asymmetry": 0.35, "isotope": "17O", "quadrupole_coupling_size_MHz": 8.7, "highest_NQR_line_MHz": 2.55}, "O2": {"Vzz_1e21_V_per_m2": 8.89, "asymmetry": 0.25, "isotope": "17O", "quadrupole_coupling_size_MHz": 5.5, "highest_NQR_line_MHz": 1.63}, "O3": {"Vzz_1e21_V_per_m2": 14.2, "asymmetry": 0.25, "isotope": "17O", "quadrupole_coupling_size_MHz": 8.81, "highest_NQR_line_MHz": 2.61}, "O4": {"Vzz_1e21_V_per_m2": 8.75, "asymmetry": 0.09, "isotope": "17O", "quadrupole_coupling_size_MHz": 5.41, "highest_NQR_line_MHz": 1.62}, "O5": {"Vzz_1e21_V_per_m2": 8.47, "asymmetry": 0.06, "isotope": "17O", "quadrupole_coupling_size_MHz": 5.24, "highest_NQR_line_MHz": 1.57}, "O6": {"Vzz_1e21_V_per_m2": 7.79, "asymmetry": 0.35, "isotope": "17O", "quadrupole_coupling_size_MHz": 4.82, "highest_NQR_line_MHz": 1.41}, "O7": {"Vzz_1e21_V_per_m2": 8.45, "asymmetry": 0.35, "isotope": "17O", "quadrupole_coupling_size_MHz": 5.23, "highest_NQR_line_MHz": 1.53}}}, "structure": {"cell": {"a": 12.155, "b": 7.043, "c": 13.385, "beta": 105.49}, "sites": [["La", "8f", 0.1875, 0.0049, 0.0512], ["P", "8f", 0.0073, 0.3444, 0.8617], ["P", "8f", 0.2329, 0.487, 0.6591], ["O", "4e", 0, 0.7449, 0.25], ["O", "8f", 0.0008, 0.1784, 0.5685], ["O", "8f", 0.1003, 0.4778, 0.6573], ["O", "8f", 0.1073, 0.4726, 0.8947], ["O", "8f", 0.2001, 0.0088, 0.2296], ["O", "8f", 0.2421, 0.1804, 0.4034], ["O", "8f", 0.2449, 0.3356, 0.0977]], "relaxed_in": "r²SCAN", "starting_structure": "a calculated one from the Alexandria database"}, "ground_state": {"method": "r²SCAN", "program": "dft", "energy_above_hull_meV_per_atom": 10, "magnetic_order": "none"}, "notes_on_the_results": {"notes": ["The remaining notes are on the crystal's structure and ground state.", "Learned potentials relaxed some other structures of this formula and put them higher, and DFT didn't calculate them, so one may still be lower."]}, "run_times": {"this_property": ["r²SCAN single point with electric field gradients (38 atoms, 72 k-points): 16 s on 16 vCPUs (AMD EPYC)."]}}